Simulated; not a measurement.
{"formula": "MgCoGe", "space_group": "P4/nmm", "property": "magnetic ordering temperature, exchange couplings and magnons", "method": {"name": "r²SCAN linear response, with a classical Monte Carlo", "program": "The DFT code and UppASD 6.0.2"}, "notes": ["The spins are turned slightly, with all the electrons free to relax, and the energy is mapped on E = −Σ J e·e over pairs of unit vectors, so a positive J favours parallel spins.", "The response is on a k-mesh of 1,000 points, with 72 empty bands and a smearing of 0.1 eV.", "The model leaves out anisotropy, which can hold a collinear order against a small gain.", "The Curie–Weiss temperature is much rougher than an ordering temperature, and can have the wrong sign where couplings compete.", "A coupling's neighbours are the number of such pairs that an atom of its first site has, on average."], "caution": "Some of these results are doubtful; see the notes after them.", "values": {"neel_temperature_K": null, "mean_field_temperature_K": null, "curie_weiss_temperature_K": -161, "model_keeps_the_order": false, "magnon_bandwidth_meV": null, "mean_spins_within_spheres_μB": {"Co": 0.41}, "chief_couplings": [{"pair": "Co–Co", "distance_Å": 2.73, "neighbours": 4, "spins": "opposed", "J_meV": -6.03}, {"pair": "Co–Co", "distance_Å": 3.86, "neighbours": 4, "spins": "parallel", "J_meV": -1.98}, {"pair": "Co–Co", "distance_Å": 5.45, "neighbours": 4, "spins": "parallel", "J_meV": -1.42}, {"pair": "Co–Co", "distance_Å": 6.1, "neighbours": 8, "spins": "opposed", "J_meV": -0.3}, {"pair": "Co–Co", "distance_Å": 6.1, "neighbours": 2, "spins": "parallel", "J_meV": 0.04}, {"pair": "Co–Co", "distance_Å": 8.63, "neighbours": 8, "spins": "opposed", "J_meV": -0.12}, {"pair": "Co–Co", "distance_Å": 8.63, "neighbours": 8, "spins": "opposed", "J_meV": 0.07}, {"pair": "Co–Co", "distance_Å": 8.63, "neighbours": 8, "spins": "parallel", "J_meV": -0.05}]}, "structure": {"origin_choice": 2, "cell": {"a": 3.857, "c": 6.113}, "sites": [["Mg", "2c", 0.25, 0.25, 0.3185], ["Co", "2a", 0.75, 0.25, 0], ["Ge", "2c", 0.25, 0.25, 0.7758]], "relaxed_in": "r²SCAN", "starting_structure": "a calculated one from the Materials Project"}, "ground_state": {"method": "r²SCAN", "program": "dft", "energy_above_hull_meV_per_atom": 0, "magnetic_order": "antiferromagnetic", "kind_of_order_is_decided_in_this_method": false}, "notes_on_the_results": {"notes": ["With all its spins parallel, the crystal lies 0.62 meV per spin above this order in r²SCAN, which is far less than in the model. So its spins don't follow the model, and none of these values can be relied on.", "In this calculation it is a metal.", "All of one atom's couplings add up to: Co +13.2 meV. In such a sum each counts as positive where it favours this order. The model fades them out between 7 and 14 Å, and each sum is of the faded ones, though the chief couplings are given whole. In the model, parallel spins lie 27 meV per spin above this order, with the structure held.", "Cooled in UppASD, the model ends in a spiral or canted state, 0.11 meV per spin below this order. That gain is 1.6% of the cooled state's energy. In that state the Co–Co pairs at 2.73 Å that are opposed in this order have a mean cosine of −0.84, and the Co–Co pairs at 5.45 Å that are parallel in this order have a mean cosine of +0.42.", "In a classical Monte Carlo (UppASD) the cooled state orders at 8.3 K, against 52 K in mean field. Since that state isn't the collinear order that was calculated, neither of its temperatures is given as a value. Couplings from small turns may not hold so far from the calculated order, so they suggest only that turning some spins would lower it. Moments this small change their size as they turn, which the model leaves out, so the temperatures may be wrong by a factor of two or more.", "The remaining notes are on the crystal's structure and ground state.", "An estimate puts this formula's other structure higher. It rests on a stored DFT result in the DFT code's r²SCAN+rVV10, shifted by a fit to the scale of the DFT code's r²SCAN. Only the shift depends on a structure that a learned potential relaxed.", "The magnetic order is undecided, since the lowest states are too close to rank with confidence. DFT often gives a metal weak moments that the real one lacks, so this one's may not be real."]}, "run_times": {"this_property": ["r²SCAN single point (6 atoms, 150 k-points, spin-polarised, light settings): 9 s on 4 vCPUs (AMD EPYC).", "r²SCAN single point with exchange couplings (6 atoms, 1,000 k-points, spin-polarised): 16 min on 16 vCPUs (Intel Xeon).", "UppASD, classical Heisenberg Monte Carlo temperature scan with the model's ground state (2 spins and 268 couplings per cell, supercells of some thousands of spins): 42 s on 16 vCPUs (AMD EPYC).", "Together these used 4.5 vCPU-hours."]}}